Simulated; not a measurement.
{"formula": "TiPd2Cu2", "space_group": "C2/m", "property": "relaxed structure and formation energy", "method": {"name": "r²SCAN", "program": "dft", "known_error": "On alloys and other crystals with few anions or none in our tests, it missed measured formation enthalpies by 0.05 eV per atom and volumes by 1.5% on average. Its competing phases and elements may have used any of our builds. Put on one zero, their energies agreed within 0.13 meV per atom in nine of ten, but about one magnetic run in fifty ended in another state."}, "notes": ["A learned potential took the relaxation's first steps, and DFT finished it. No distortion of lower symmetry was looked for, except any that an order of spins or orbitals brings, so the crystal may be unstable against one.", "The hull is built from a list of measured and predicted phases of these elements, in the same method. Most of those were relaxed by a learned potential and then loosely by DFT, which in a few left the potential's cell as it was.", "In our tests the cohesive energies of 22 transition metals missed by 0.4 eV per atom on average, and a compound carries its elements' errors in proportion.", "The states at the Fermi level are averaged over about 0.1 eV.", "The formation energy is relative to ω-Ti (lower in r²SCAN than its usual form), fcc Pd (ferromagnetic in r²SCAN, unlike the real metal; the moments lower that metal by about 10 meV per Pd atom) and fcc Cu.", "Our list of phases has no other structure of this formula, so none was compared."], "structure": {"cell": {"a": 8.438, "b": 3.707, "c": 5.947, "beta": 132.79}, "sites": [["Ti", "2a", 0, 0, 0], ["Pd", "4i", 0.4081, 0, 0.203], ["Cu", "4i", 0.1964, 0, 0.591]], "relaxed_in": "r²SCAN", "before_relaxation": {"source": "a calculated one from the Alexandria database", "space_group": "C2/m", "cell": {"a": 8.49, "b": 3.764, "c": 5.988, "beta": 132.53}, "sites": [["Ti", "2a", 0, 0, 0], ["Pd", "4i", 0.4075, 0, 0.2019], ["Cu", "4i", 0.1965, 0, 0.5914]]}}, "values": {"formation_energy_eV_per_atom": -0.376, "energy_above_hull_meV_per_atom": 50, "cohesive_energy_eV_per_atom": 4.51, "band_gap_eV": 0.0, "states_at_fermi_level_per_eV_per_atom": 0.5, "unenhanced_sommerfeld_coefficient_mJ_per_K2_per_mol_of_atoms": 1.17, "density_g_per_cm3": 9.43, "volume_Å3_per_atom": 13.65, "magnetic_order": "none", "dimensions_of_bonding": 3, "is_polar": false, "nearest_neighbours_Å": {"Cu–Cu": 2.6, "Ti–Pd": 2.6}, "neighbours": {"Ti": "6 Pd (4 at 2.60 and 2 at 2.77 Å) and 6 Cu (2 at 2.68 and 4 at 2.73 Å) [cuboctahedron]", "Pd": "3 Ti (2 at 2.60 and 1 at 2.77 Å), 6 Cu (3 at 2.66, 2 at 2.68 and 1 at 2.76 Å) and 3 Pd (1 at 2.73 and 2 at 2.76 Å) [cuboctahedron]", "Cu": "3 Cu (2 at 2.60 and 1 at 2.70 Å), 6 Pd (3 at 2.66, 2 at 2.68 and 1 at 2.76 Å) and 3 Ti (1 at 2.68 and 2 at 2.73 Å) [cuboctahedron]"}, "shortest_distances_of_other_pairs_Å": {"Ti–Ti": 3.71}, "lowest_mixture_of_other_formulas": [{"formula": "TiPd2Cu", "space_group": "I4/mmm", "share_of_atoms": 0.8, "formation_energy_eV_per_atom": -0.532, "structure_is_from": "Alexandria"}, {"formula": "Cu", "share_of_atoms": 0.2}], "energy_above_that_mixture_meV_per_atom": 50}, "notes_on_the_results": {"notes": ["No lower state came from starting with parallel or opposed spins."]}, "run_times": {"relaxation_and_ground_state": ["The learned potential PET-MAD, first guess at the structure, which DFT may not use (5 atoms): 15 s on 4 vCPUs (AMD EPYC).", "r²SCAN single point, 7 runs (5 atoms): from 11 s (500 k-points, light settings) to 33 s (1,296 k-points) on 4 vCPUs (Intel Xeon), summing to 2.3 min.", "r²SCAN single point, 4 runs (10 atoms, spin-polarised, light settings): from 5 s to 18 s (both of those: 240 k-points) on 16 vCPUs, summing to 39 s.", "r²SCAN relaxation, 2 runs (5 atoms, 5 steps): 5 s (560 k-points) and 19 s (1,296 k-points) on 16 vCPUs.", "r²SCAN single point with band energies (5 atoms, 672 k-points, bands at 814 k-points): 7 s on 16 vCPUs (Intel Xeon).", "Together these used 29 vCPU-minutes."]}}